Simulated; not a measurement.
{"formula": "BaCu2Sb2", "space_group": "I4/mmm", "property": "Seebeck coefficient against doping and temperature", "of": {"carriers": "holes"}, "method": {"name": "Boltzmann equation at a constant relaxation time, on r²SCAN's bands with spin–orbit coupling", "program": "The DFT code and BoltzTraP2 26.3.1", "known_error": "In our tests on six undoped semimetals at 300 K, it had the wrong sign in four, and missed the measured coefficients by 9 to 177 μV/K. In later tests with the DFT code on ScAs and WSi₂, whose bands overlap by over 1 eV, it had the right signs, and missed their small coefficients by up to 7 μV/K. Our only test on a doped crystal whose bands overlap by over 0.1 eV in r²SCAN was Cu₃SbSe₄, which is really a semiconductor, and there it missed measured coefficients by up to 340 μV/K."}, "notes": ["Each mass is that of one parabolic band with as many holes and the same conductivity or Seebeck coefficient. Those are of the holes alone, and count the undoped crystal's own among them.", "The values without an axis are for grains of all orientations side by side.", "While one sign of carrier conducts, the coefficient depends on how the relaxation time changes with energy, and not on its length. The second set of values has scattering in proportion to the density of states, which in doped crystals missed measurements by more, nearly always falling short, and sometimes had the wrong sign. Among undoped semimetals it had the measured sign in CoSi, NbP, NbAs, TaAs and ScAs, but on r²SCAN's bands not in Fe₂VAl.", "Doping only moves the Fermi level in the static crystal's bands, which is crude at 10²¹ per cm³. Phonon drag and polarons are left out, and whether the crystal can be so doped or so heated isn't calculated."], "caution": "Some of these results are doubtful; see the notes after them.", "structure": {"cell": {"a": 4.67, "c": 32.666}, "sites": [["Ba", "2a", 0, 0, 0], ["Ba", "4e", 0, 0, 0.3349], ["Cu", "4e", 0, 0, 0.2074], ["Cu", "8g", 0, 0.5, 0.0843], ["Sb", "4d", 0, 0.5, 0.25], ["Sb", "4e", 0, 0, 0.1259], ["Sb", "4e", 0, 0, 0.4549]], "relaxed_in": "r²SCAN", "starting_structure": "a calculated one from the Materials Cloud three-dimensional crystals database, as copied in the data set Massive Atomic Diversity"}, "values": {"seebeck_coefficient_microvolt_per_K": null}, "ground_state": {"method": "r²SCAN", "program": "dft", "energy_above_hull_meV_per_atom": 9, "magnetic_order": "none"}, "notes_on_the_results": {"notes": ["The interpolation misses further points by about 17 meV, which is more than our check allows. So the figures are only a guide, and aren't counted as this crystal's values.", "The undoped crystal's own electrons and holes change the coefficient by 10 μV/K or more up to 10²¹ per cm³ at 300 K, up to 10²¹ at 600 K and up to 10²¹ at 900 K, and the second set's often at heavier doping and lower temperature too. Those values, of which some even have their sign reversed, hang on the overlap, and on giving electrons and holes the same relaxation time. r²SCAN can close a real gap.", "The bands have an overlap of 0.90 eV, against an overlap of 0.95 eV without spin–orbit coupling. A narrow gap or an overlap can change much with the method, and these results with it.", "Within 0.3 eV of their top, the valence bands have maxima at a point near k = (0.19, 0, 0) (4 valleys), at the zone-boundary point k = (0, 0, 1) (one valley, 0.05 eV lower), at the zone-boundary point k = (0, 0, 1) (one valley, 0.15 eV lower) and at a point near k = (0.06, 0.06, 0) (4 valleys, 0.23 eV lower). Here k is in the reciprocal axes of the conventional cell. Valleys with a barrier of under 15 meV between them count as one.", "BoltzTraP2 interpolated the bands from 622 k-points that symmetry leaves distinct, and misses further points in and around the overlap by about 17 meV.", "If the real crystal has a gap, even HSE06 may leave it too narrow or closed, since the structure was relaxed without one, which can move the bonds that set it.", "The undoped values hang on the overlap, and the coefficient above all on the assumption that electrons and holes have the same relaxation time. At 300 and 600 K the two sets disagree even in its sign, so the bands alone don't settle it.", "The highest power factor is sought among the dopings of 10¹⁷ to 10²¹ per cm³ that give the coefficient the carriers' own sign, and leave the Fermi level within 0.5 eV of the overlap. At 600 K it is still rising at one of those limits. At 900 K there is no such doping. At 300 and 600 K its coefficient is under 100 μV/K in size, so the carriers' own conduction of heat would leave a poor thermoelectric.", "The remaining notes are on the crystal's structure and ground state.", "The crystal lies 9 meV per atom above another structure of this formula, one built by analogy with a form of BaNi₂As₂, in space group C2/m.", "Another structure of this formula, one from the Materials Project in space group P4/nmm, lies 6 meV per atom below the crystal."]}, "run_times": {"this_property": ["r²SCAN+SOC single point with band energies, 6 runs (15 atoms, 243 k-points): from 61 s (bands at 21 k-points) to 3.3 min (bands at 131 k-points) on 16 vCPUs, summing to 12 min.", "BoltzTraP2, band interpolation and Boltzmann transport (15 atoms, 15 bands, 622 irreducible k-points): 9 s on 4 vCPUs (AMD EPYC).", "BoltzTraP2, band interpolation and search for valleys (15 atoms, 15 bands, 622 irreducible k-points): 9 s on 4 vCPUs (AMD EPYC).", "Together these used 3.1 vCPU-hours."]}}